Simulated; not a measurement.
{"formula": "ZnAl2GeN4", "space_group": "I-42m", "property": "electronic permittivity and Born charges", "method": {"name": "HSE06 perturbation theory, with the ions held, on the structure from r²SCAN", "program": "dft", "known_error": "In our tests of HSE06 on 19 crystals without moments, the electronic permittivity was typically 2% from the measured one, and at worst 35% too low."}, "notes": ["The indices and the reflectance, at normal incidence, hold well below the gap and above the vibrations, and the polarisability is by Clausius and Mossotti's relation. A single permittivity is a mean over directions, and the single index and the reflectance follow from the mean electronic permittivity. The principal indices are listed lowest first, and the birefringence is their spread.", "Tensors have x along a and y in the plane of a and b, and a Born tensor is that of the atom at its site's listed position, with a row for each direction of the field.", "The structure's stability wasn't tested in HSE06.", "The remaining notes are on the crystal's structure and ground state.", "The gap in r²SCAN is typically 20 to 30% too narrow, by our tests."], "structure": {"cell": {"a": 4.461, "c": 8.725}, "sites": [["Zn", "2a", 0, 0, 0], ["Al", "4d", 0, 0.5, 0.25], ["Ge", "2b", 0, 0, 0.5], ["N", "8i", 0.2334, 0.2334, 0.3693]], "relaxed_in": "r²SCAN", "starting_structure": "a calculated one from the Alexandria database"}, "values": {"electronic_permittivity": 4.66, "refractive_index": 2.16, "principal_refractive_indices": [2.159, 2.159, 2.16], "birefringence": 0.001, "reflectance_below_the_gap": 0.135, "electronic_polarisability_Å3_per_formula_unit": 11.4, "electronic_permittivity_tensor": [[4.66, 0, 0], [0, 4.66, 0], [0, 0, 4.67]], "born_charges_e": [{"site": "Zn", "mean": 1.85, "tensor": [[1.94, 0, 0], [0, 1.94, 0], [0, 0, 1.67]]}, {"site": "Al", "mean": 2.64, "tensor": [[2.59, 0.17, 0], [-0.17, 2.59, 0], [0, 0, 2.75]]}, {"site": "Ge", "mean": 3.11, "tensor": [[3.09, 0, 0], [0, 3.09, 0], [0, 0, 3.15]]}, {"site": "N", "mean": -2.56, "tensor": [[-2.55, -0.1, 0.17], [-0.1, -2.55, 0.17], [0.11, 0.11, -2.58]]}]}, "ground_state": {"method": "r²SCAN", "program": "dft", "energy_above_hull_meV_per_atom": 9, "magnetic_order": "none"}, "run_times": {"this_property": ["HSE06 single point (8 atoms, 32 k-points): 7 s on 16 vCPUs (AMD EPYC).", "HSE06 DFPT permittivity and Born charges with their ground state, 2 runs (8 atoms): 1.9 min (32 k-points) and 10 min (147 k-points) on 16 vCPUs.", "Together these used 3.2 vCPU-hours."]}}